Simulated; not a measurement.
{"formula": "MgAl2O4", "space_group": "Cmcm", "property": "point defect", "of": {"defect": "interstitial H"}, "method": {"name": "DD-RSH-CAM supercell at one k-point, with the atoms held where r²SCAN left them after a search in PBEsol, and corrected for its size", "program": "VASP 6.6.1, with our DFT code for the band gap and the permittivities, and pydefect 0.10.1 for the correction", "known_error": "Hydrogen's levels were 0.13 eV from measured ones on average in eight semiconductors, though in wide gaps it came out deep where a shallow state is also seen."}, "notes": ["Charges from +1 to −1 were calculated, in a supercell of 112 atoms whose images lie 10.7 Å apart. There, at one mean-value k-point, away from Γ, VASP relaxed eleven defect structures with PBEsol, and then, with r²SCAN, the best at each charge that the defect held. A relaxation stops, often at its first step in the second functional, once it is predicted to gain under 4 meV more in the first or 8 meV in the second, and that gain is counted. One that runs out of steps may have up to 50 meV left. The size correction (after Kumagai and Oba) uses a static permittivity of 11.5 to 18.4 by axis.", "Only its likeliest places were calculated, so a lower one may have been missed. Only the nearest neighbours are listed, so longer bonds may be left out.", "In our tests on nine oxides of Zn, Cd or main-group metals, DD-RSH-CAM's gap was always wider than the measured one, by 0.7 eV on average. So this gap may be too wide, and levels may lie nearer one edge or both than is given.", "The remaining notes are on the crystal's structure and ground state.", "The gap in r²SCAN is typically 20 to 30% too narrow, by our tests."], "caution": "Some of these results are doubtful; see the notes after them.", "values": {"host_band_gap_eV": 9.09, "stable_charges": null, "transition_levels": [{"charges": "+1/-1", "above_valence_band_eV": null, "below_conduction_band_eV": null}]}, "structure": {"cell": {"a": 2.775, "b": 9.17, "c": 9.372}, "sites": [["Mg", "4c", 0, 0.1113, 0.25], ["Al", "8f", 0, 0.3656, 0.0731], ["O", "4a", 0, 0, 0], ["O", "4c", 0, 0.4518, 0.25], ["O", "8f", 0, 0.2699, 0.6101]], "relaxed_in": "r²SCAN", "starting_structure": "a calculated one from the Open Quantum Materials Database"}, "ground_state": {"method": "r²SCAN", "program": "our DFT code", "energy_above_hull_meV_per_atom": 97, "magnetic_order": "none"}, "notes_on_the_results": {"notes": ["VASP then ran DD-RSH-CAM on two of the defect's structures and on the perfect cell, with the atoms held. Those are the states that were stable in r²SCAN or might become so, and the hybrid hasn't tested any other charge. The valence-band top is the perfect cell's highest level, moved by r²SCAN's step from its k-point to the true top, and the gap of 9.1 eV is DD-RSH-CAM's by our DFT code. DD-RSH-CAM's share of exact exchange falls from 100% at short range to 32% at long range, which is the inverse of the crystal's electronic permittivity, and is half way between at 0.3 Å.", "As the Fermi level rises through the gap, the defect's charge seems to go from +1 to −1. (+1/−1) isn't settled: at a charge of 0, the search for a trapped electron found only one that has at most a quarter of its orbital on any one atom, and whose depth this method can't give. Whatever that state's energy, the charges +1 and −1 cross 6.57 eV above the valence-band top and 2.52 eV below the conduction-band bottom, so the donor level is at least that deep. The charge of −1 may not be stable at all, since the state at a charge of 0 may lie lower.", "Counting from the valence-band top, the study from r²SCAN's energies, in HSE06's gap of 7.1 eV, has (+1/−1) unsettled at 5.31 eV.", "At a charge of +1, it has 1 O at 1.08 Å. At a charge of −1, it has 1 Mg at 1.61 Å and 2 Al at 1.63 to 1.67 Å.", "The remaining notes are on the crystal's structure and ground state.", "The crystal lies 97 meV per atom above another structure of this formula, a measured one (COD 9005807) in space group Fd-3m."]}, "run_times": {"this_property": ["Our DFT code, r²SCAN DFPT permittivity and Born charges with their ground state (14 atoms, 80 k-points, further k-points of its own for the field's response): 6 s on 16 vCPUs (AMD EPYC).", "Our DFT code, RPA@r²SCAN dielectric matrix at one q-point with its ground state (14 atoms, 5 k-points, 1,071 empty bands, 150 eV screening cutoff): 10 s on 16 vCPUs (AMD EPYC).", "Our DFT code, DD-RSH-CAM single point (14 atoms, 40 k-points): 15 s on 16 vCPUs (AMD EPYC).", "Our DFT code, DD-RSH-CAM's screened stand-in single point with band energies (14 atoms, 40 k-points, bands at 3 k-points): 24 s on 16 vCPUs (AMD EPYC).", "Our DFT code, r²SCAN single point (14 atoms, 80 k-points): 6 s on 4 vCPUs (AMD EPYC).", "Our DFT code, HSE06 single point with band energies (14 atoms, 40 k-points, bands at 3 k-points): 22 s on 16 vCPUs (AMD EPYC).", "Our DFT code, r²SCAN single point with band energies (14 atoms, 225 k-points, bands at 4 k-points): 14 s on 4 vCPUs (Intel Xeon).", "Our DFT code, r²SCAN DFPT Γ-point phonons, permittivity and Born charges with their ground state (14 atoms, 80 k-points, further k-points of its own for the field's response): 14 s on 16 vCPUs (AMD EPYC).", "pydefect, finite-size charge corrections, 17 runs: 2 to 3 s each on 4 vCPUs, summing to 37 s.", "Its runs, timed or not, include those on the perfect crystal, and the semilocal search for the defect's structures."]}}